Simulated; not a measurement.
{"formula": "HfP2S6", "space_group": "R3", "property": "large polarons", "method": {"name": "r²SCAN+rVV10, by Fröhlich's model and Feynman's solution of it, from the band masses, the Born charges and the vibrations at Γ, with the response to a field in r²SCAN", "program": "dft", "known_error": "In our tests on six simple semiconductors and halides, the electrons' coupling lay within 20% of the value that follows from measurements in five (listed by Devreese, arXiv:cond-mat/0004497) and was half of it in CuCl (whose measured phonon we took from memory), and holes, edges of d or f bands and compounds of Pb, Bi or Po weren't tested."}, "notes": ["Spin–orbit coupling is left out. Where an edge is made of the levels of Hf, other than s levels, it can change that carrier's mass severalfold, and the other values change with the mass.", "Masses are in electron masses, at the polar phonons' energy from each band edge, and α is the Fröhlich coupling. The model leaves out short-range forces, which can trap a carrier whatever its α.", "Here k is in the reciprocal vectors of the cell that is given.", "The remaining notes are on the crystal's structure and ground state.", "The gap in r²SCAN+rVV10 is typically 20 to 30% too narrow, by our tests."], "structure": {"cell": {"a": 6.117, "c": 19.374}, "sites": [["Hf", "3a", 0, 0, 0], ["P", "3a", 0, 0, 0.2765], ["P", "3a", 0, 0, 0.3893], ["S", "9b", -0.001, 0.3611, 0.751], ["S", "9b", 0.0008, 0.636, 0.5816]], "relaxed_in": "r²SCAN+rVV10", "starting_structure": "a calculated one from the Alexandria database"}, "values": {"electron_frohlich_coupling": 1.19, "electron_polaron_binding_meV": 47, "electron_polaron_mass_m_e": 1.9, "hole_frohlich_coupling": null, "hole_polaron_binding_meV": null, "hole_polaron_mass_m_e": null, "mean_longitudinal_polar_phonon_meV": 39}, "ground_state": {"method": "r²SCAN+rVV10", "program": "dft", "energy_above_hull_meV_per_atom": 0, "magnetic_order": "none"}, "notes_on_the_results": {"notes": ["ε∞ is 5.85 and ε₀ is 8.92, and 1/ε∞ − 1/ε₀, as a mean over directions, is 0.0555. The longitudinal polar modes that screen most lie between 18 and 75 meV. One mean stands for them only roughly.", "Electrons, at a point near k = (0.29, 0.24, 0.13): the conductivity mass is 1.5, and α uses ⟨√m⟩² = 1.3. Summed over the polar modes, α is 1.19, and with a mean phonon of 39 meV the length √(ħ/2mω) is 8.8 Å. The polaron is bound by 46.8 meV, and its mass is 1.9. With the band's anisotropy, the coupling adds to the polaron's mass, to first order, as α = 1.31 would in a round band. By direction and band, the masses run from about 0.82 to 2.7 or more, so one mass stands for them only roughly.", "Holes, at a point near k = (0.7, −0.38, 0.06): the conductivity mass is 1.6, and α uses ⟨√m⟩² = 2.0. Summed over the polar modes, α is 1.43, and with a mean phonon of 38 meV the length √(ħ/2mω) is 7.1 Å. The polaron is bound by 56.0 meV, and its mass is 2.3. With the band's anisotropy, the coupling adds to the polaron's mass, to first order, as α = 2.00 would in a round band. By direction and band, the masses run from about 0.76 to 25 or more, so one mass stands for them only roughly. The band is no ellipsoid, and by a rough estimate its warping could change the polaron's mass by a tenth to a fifth. None of these numbers for the holes counts as a value, since in some directions their band turns back short of the energy at which its mass is fitted, so that the fitted masses jump from one direction to the next.", "Each band within 0.12 eV of an edge is calculated out to 0.4 Å⁻¹ from it, and interpolated smoothly between the calculated directions. The conductivity mass is from the carriers' mean squared speed in those bands, by Boltzmann's weights. Their kT is set to two fifths of the phonons' energy, so that a parabolic band's current would be carried at that energy.", "For the coupling and the range of masses, a band is taken as a parabola in each direction, which understates α and the polaron's mass where it flattens further out. Where it doesn't reach the phonons' energy, the parabola is fitted where it comes nearest to that, and is rough. In the coupling, a split-off band counts by its Boltzmann factor at 300 K, or is left out if it's over 0.04 eV away and flat in some direction. A polaron's mass is the conductivity mass times the factor that Feynman's whole solution gives for the ellipsoid that best fits its band."]}, "run_times": {"this_property": ["r²SCAN+rVV10 finite-difference Γ-point phonons with their ground state (9 atoms, 81 k-points): 52 s on 16 vCPUs (Intel Xeon).", "r²SCAN DFPT permittivity and Born charges with their ground state (9 atoms, 81 k-points, further k-points of its own for the field's response): 17 s on 16 vCPUs (Intel Xeon).", "r²SCAN+rVV10 single point with band energies, 2 runs (9 atoms, 4×4×4 k-mesh, bands at 393 k-points): 18 to 19 s each on 16 vCPUs (Intel Xeon).", "r²SCAN+rVV10 single point with band energies, 2 runs (9 atoms, 4×4×4 k-mesh, bands at 1 k-point): 10 s each on 4 vCPUs (Intel Xeon).", "r²SCAN+rVV10 single point with band energies (9 atoms, 4×4×4 k-mesh, bands at 393 k-points): 46 s on 4 vCPUs (Intel Xeon).", "Together these used 33 vCPU-minutes."]}}